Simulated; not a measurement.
{"formula": "BeCdSn2P4", "space_group": "I-4", "property": "vacancy", "of": {"defect": "Be vacancy", "charge": 0}, "method": {"name": "r²SCAN supercell, relaxed in a fixed cell", "program": "dft", "known_error": "In 25 pure metals the vacancy's energy was 0.3 eV from the measured one on average and up to 1.1 eV off, and five vacancies other than O's in compounds with a gap were 0.2 to 1.1 eV too low; no alloy or metallic compound was checked, and of magnetic compounds only two oxides, whose O vacancies were 0.3 and 0.9 eV too high."}, "notes": ["It is in a supercell of 64 atoms that repeats every 11.3 Å.", "In the compound the chemical potential of Be is at most its element's, and wherever it is lower, the vacancy costs less by as much.", "This functional tends to spread holes that may really be localised, with a distortion and a deep level, and no starting structure was made to localise a single one.", "Only the neutral defect was calculated, though in a crystal with a gap a charged one may cost less.", "The values leave out spin–orbit coupling.", "The remaining notes are on the crystal's structure and ground state.", "The gap in r²SCAN is typically 20 to 30% too narrow, by our tests."], "caution": "Some of these results are doubtful; see the notes after them.", "values": {"formation_energy_with_its_atom_put_in_its_element_eV": 3.12, "the_same_with_no_atom_moved_eV": 3.31, "element_as": "hcp Be (space group P6_3/mmc)", "change_of_net_moment_muB": 0.0}, "structure": {"cell": {"a": 5.638, "c": 11.347}, "sites": [["Be", "2a", 0, 0, 0], ["Cd", "2c", 0, 0.5, 0.25], ["Sn", "2b", 0, 0, 0.5], ["Sn", "2d", 0, 0.5, 0.75], ["P", "8g", 0.2232, 0.2279, 0.8858]], "relaxed_in": "r²SCAN", "starting_structure": "a calculated one from the Open Quantum Materials Database"}, "ground_state": {"method": "r²SCAN", "program": "dft", "energy_above_hull_meV_per_atom": 28, "magnetic_order": "none"}, "notes_on_the_results": {"notes": ["Relaxing moves the nearest atoms: 4 P by 0.09 Å inwards.", "The crystal's gap in r²SCAN is 1.17 eV, and the vacancy leaves 2.0 holes in the valence band or near it. Electrons or holes crowd the band of so small a cell, and an estimate of that, 0.18 eV, has been taken off the energy. Even so, the vacancy's energy can lie 0.5 eV from a lone one's.", "A learned potential (PET-OMat) gave DFT its first guess, and found no other low minimum by pushing the atoms around this vacancy. Two further starting structures for DFT had a new bond between two of the vacancy's anions. Those gave no clearly lower form."]}, "run_times": {"this_property": ["The learned potential PET-OMat, relaxations of a supercell with a vacancy (63 atoms, 1 defect position): 33 s on 16 vCPUs (Intel Xeon).", "r²SCAN relaxation in a fixed cell, 4 runs (9 k-points): from 22 s (63 atoms, 5 steps) to 62 s (63 atoms, 9 steps) on 16 vCPUs (AMD EPYC), summing to 2.5 min.", "r²SCAN single point, 8 runs (63 atoms): from 13 s (9 k-points) to 72 s (9 k-points, spin-polarised) on 16 vCPUs (AMD EPYC), summing to 6.6 min.", "r²SCAN single point, 2 runs (8 atoms): 7 s (72 k-points) and 10 s (128 k-points) on 4 vCPUs (AMD EPYC).", "Together these used 2.6 vCPU-hours.", "Its runs, timed or not, include those on the perfect crystal, but not any shared ones behind its element's energy."]}}